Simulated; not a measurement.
{"formula": "SmF3", "space_group": "Pnma", "property": "relaxed structure and formation energy", "method": {"name": "r²SCAN", "program": "our DFT code", "known_error": "On compounds of trivalent lanthanides with 4f in the core in our tests, it missed measured volumes by 1.5% and five formation enthalpies by 0.1 eV per atom on average. Its competing phases and elements may have used any of our builds. Put on one zero, their energies agreed within 0.13 meV per atom in nine of ten, but about one magnetic run in fifty ended in another state."}, "notes": ["A learned potential took the relaxation's first steps, and DFT finished it. No distortion of lower symmetry was looked for, except any that an order of spins or orbitals brings, so the crystal may be unstable against one.", "The hull is built from a list of measured and predicted phases of these elements, in the same method. Most of those were relaxed by a learned potential and then loosely by DFT, which in a few left the potential's cell as it was.", "A label such as F1 counts that element's sites, in the structure's order.", "The formation energy is relative to rhombohedral Sm and F₂ molecules.", "Sm is calculated as trivalent, with its 4f electrons held in the core, so their moment and levels are left out. Its PAW file is pslibrary's, regenerated with an added f projector that was set by agreement with VASP.", "Holding 4f in the core leaves false steps in formation energy from one lanthanide to the next. The energy above the hull mostly cancels these steps. A frozen 4f shell overstates the lanthanides' contraction. In our r²SCAN tests against measured cells, insulators' volumes were typically 2% too large with Pr or Nd and 1 to 2% too small with Dy to Tm, against 0.5% too large with Y, La or Lu. Sm's empty 4f level may really lie below the conduction band, and narrow the gap.", "The gap in r²SCAN is usually too narrow, unless a real 4f level lies inside it."], "caution": "Some of these results are doubtful; see the notes after them.", "structure": {"cell": {"a": 6.637, "b": 7.023, "c": 4.385}, "sites": [["Sm", "4c", 0.1318, 0.25, 0.0657], ["F", "4c", 0.4811, 0.25, 0.9241], ["F", "8d", 0.1652, 0.5647, 0.8922]], "relaxed_in": "r²SCAN", "before_relaxation": {"source": "a measured one from the Crystallography Open Database", "space_group": "Pnma", "cell": {"a": 6.676, "b": 7.062, "c": 4.411}, "sites": [["Sm", "4c", 0.1339, 0.25, 0.0619], ["F", "4c", 0.4795, 0.25, 0.923], ["F", "8d", 0.165, 0.566, 0.8906]]}}, "values": {"formation_energy_eV_per_atom": -4.49, "energy_above_hull_meV_per_atom": 0, "band_gap_eV": 8.75, "gap_is_direct": true, "least_direct_gap_eV": 8.75, "density_g_per_cm3": 6.74, "volume_Å3_per_atom": 12.77, "magnetic_order_without_4f_moments": "none", "dimensions_of_bonding": 3, "is_polar": false, "nearest_neighbours_Å": {"Sm–F": 2.35}, "neighbours": {"Sm": "9 F at 2.35 to 2.45 Å", "F1": "3 Sm (1 at 2.37, 1 at 2.40 and 1 at 2.45 Å)", "F2": "3 Sm (1 at 2.35, 1 at 2.36 and 1 at 2.37 Å)"}, "shortest_distances_of_other_pairs_Å": {"Sm–Sm": 3.69}, "lowest_mixture_of_other_formulas": [{"formula": "Sm4F15", "space_group": "R-3c", "share_of_atoms": 0.913, "formation_energy_eV_per_atom": -3.576, "structure_is_by_analogy": true}, {"formula": "Sm2F", "space_group": "Cm", "share_of_atoms": 0.086, "formation_energy_eV_per_atom": -1.833, "structure_is_from": "the Materials Project"}], "energy_above_that_mixture_meV_per_atom": -1065}, "measured": ["Measured at an unlisted temperature: a = 6.676 Å, b = 7.062 Å and c = 4.411 Å (Koordinatsionnaya Khimiya 3, 1024, 1977; COD 1532774). The relaxed volume is 1.7% smaller. In the measured cell, the relaxed fractional coordinates put every atom within 0.03 Å of its measured place.", "Measured: density 6.643 g/cm³ (orthorhombic YF3 type, X-ray density, X-ray diffraction).", "Measured: density 6.64 g/cm³ (YF3 type, after shock compression).", "Measured: formation enthalpy -1669 kJ/mol (298.15 K, calorimetry).", "Measured: formation enthalpy -4.325 eV/atom (298.15 K, calorimetry).", "Measured: volume 13.00 Å³/atom (diffraction)."], "notes_on_the_results": {"notes": ["Through its 9 F, Sm shares faces with 2 Sm, edges with 2 Sm, and corners with 8 Sm.", "Another structure of this formula, one built by analogy with a form of NdF₃, in space group P6_3cm, lies 8 meV per atom above the crystal.", "Not all of this formula's structures in our list were calculated, and another may lie nearer to the crystal in energy than the one that is 8 meV per atom higher.", "The relaxed crystal is itself among the listed phases, one from the Materials Project, and the Materials Project or the COD lists a sample in its space group.", "No moments survive from a start with parallel spins.", "The band gap is direct, at a point near k = (0.04, 0, 0.47). The valence bands are as high at a point near k = (0.18, 0, 0.41), to within 0.01 eV. Here k is in the reciprocal axes of the conventional cell."]}, "run_times": {"relaxation_and_ground_state": ["Our DFT code, r²SCAN single point, 2 runs (16 atoms): 15 s (48 k-points, spin-polarised) and 23 s (180 k-points) on 4 vCPUs.", "Our DFT code, r²SCAN relaxation (16 atoms, 48 k-points, 5 steps): 8 s on 4 vCPUs (AMD EPYC).", "Our DFT code, r²SCAN single point with band energies (16 atoms, 48 k-points, bands at 80 k-points): 6 s on 16 vCPUs (AMD EPYC).", "Our DFT code, r²SCAN single point with band energies, 2 runs (16 atoms, 48 k-points): 6 s (bands at 24 k-points) and 9 s (bands at 18 k-points) on 4 vCPUs.", "Together these used 5.7 vCPU-minutes."]}}